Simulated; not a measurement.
{"conductor": "NiAl (CsCl type)", "grain_boundary": "asymmetric 52.2° boundary (3 -4 0)/(2 -11 10) (Σ75)", "guest": "Al in place of Ni", "series": ["Al in place of Ni at the asymmetric 52.2° boundary (3 -4 0)/(2 -11 10) (Σ75) of NiAl (CsCl type)", "3.25 guests per nm² at the asymmetric 52.2° boundary (3 -4 0)/(2 -11 10) (Σ75) of NiAl (CsCl type)"], "method_of_the_energies": "Plane-wave PAW DFT in our DFT code, at 0 K, without vibrations or spin–orbit coupling. The periodic cell has 310 atoms, and two boundaries about 15 Å apart, which an inversion makes alike. r²SCAN relaxed its atoms (to 0.015 eV/Å, on a coarser mesh, and without the program's test for saddles) and its third vector. The energies are single points on a mesh of 18 k-points in the whole zone, in a single layer along the normal, with a Gaussian smearing of 0.15 eV extrapolated to none, and with the search for lower electronic states on. Those in PBEsol and RPBE are on r²SCAN's structures, scaled evenly to each method's own bulk volume. The plane waves fade out smoothly around 480 eV in r²SCAN, 450 eV in PBEsol and 450 eV in RPBE. The segregation energy is the mean cost of moving a guest to the boundary from the perfect crystal, so a negative one favours the boundary. In the perfect crystal the guest is the same antisite, which needn't be the way in which the crystal takes up that excess. That cell is fixed, and has 144 sites and 84 k-points. Any of the host's formula units that are gained or lost count at the bulk's energy. The clean boundary has the same cutoffs and k-points.", "method_of_the_resistance": "Landauer transmission at zero bias between two semi-infinite perfect crystals, from plane-wave PAW DFT in our DFT code, in r²SCAN, PBEsol and LAK (the meta-GGA of Lebeda, Aschebrock and Kümmel), all on one structure. The junction's potential comes from a slab of 470 atoms, with about 15 Å or more of each crystal, k-points that span 38 Å or more, a Gaussian smearing of 0.1 eV and no search for lower electronic states. Each crystal's potential comes from a bulk run of its own. The plane waves fade out smoothly around 480 eV in r²SCAN, 360 eV in PBEsol and 570 eV in LAK. The conductance per area, G, is averaged over the electrons' energies at 300 K, with the atoms at rest, and is summed over 50 inequivalent k-points in r²SCAN, on a fixed mesh of 12×8. With G₁ and G₂ the perfect crystals' ballistic conductances, the specific resistance is 1/G − (1/G₁ + 1/G₂)/2, a formula that takes the arriving electrons' directions to be randomised. 1 fΩ m² is 10⁻¹⁵ Ω m². The junction is one boundary of the periodic cell, cut midway to the next on each side, and not relaxed again. The program's second, refined self-consistent run was left out.", "structure_found_by": "The clean boundary is the lowest that r²SCAN relaxed after a search on learned potentials. Each of its repeats was given 4 guests. 4 independent searches, and one more from their best, made 11,390 trials on the learned NEP89 and PET-MAD-XS, many with annealing, that varied the guests' places and the host's atoms. The learned PET-MAD ranked the best, and another learned potential annealed the lowest again, which led to this form. r²SCAN relaxed 24 candidates, and this is the lowest that ended soundly, as the relaxation's mesh ranked them. No larger repeat was tried, and the search kept the boundary to a layer about 10 Å thick. The host could rebuild, so the added resistance includes any change of the host's own form, and the segregation energy any gain that the clean boundary's search had missed. A guest here is one more Al atom and one Ni atom fewer, on no fixed site.", "tests": "For three lone O and C atoms at such boundaries in Ru and Cu, finer meshes at the boundary changed the segregation energy by at most 0.025 eV (2.5%). A finer sum over k-points, with 15 Å of each crystal in place of 11, changed the added resistance by at most 3% of itself. Thicker grains weren't tested with a guest. Without one, grains about 1.7 times as thick changed the resistance by 7% in MoSi2, by 4% in Cu and by under 2% in seven other conductors. On 15 ordered grain boundaries in 11 conductors, 25 Å of each crystal in the slab changed the resistance by at most 0.5%. As a second code, SIESTA with TBtrans repeated 21 of our smaller general boundaries and faults in PBEsol, on the same structures and by the same formula. Of those, 9 had guests, and all were drawn at random. Our DFT code's whole resistance differed from SIESTA's by a median 0.9%, and by at most 19%.", "lab_check": "We found no usable measurement of what a known amount of an impurity adds to a boundary's resistance. On elemental metals' clean boundaries this method missed its lab check, as in earlier studies, since real polycrystals resisted up to several times as much. These energies haven't been compared with measurements.", "geometry": {"chosen": "At random, from the boundaries with unlike planes on the two sides that fit a small periodic cell, are turned by over 15° and lie over 10° from a symmetric one, leaving out those near Σ3 to Σ11. It stands for a general boundary, but isn't a draw from a real film's.", "lower grain": {"plane": "(3 -4 0)", "along_x": "[0 0 -1]"}, "upper grain": {"plane": "(2 -11 10)", "along_x": "[-1 -2 -2]"}, "disorientation_deg": 52.2, "that_smallest_equivalent_rotation's_axis_from_the_boundary's_normal_deg": 90, "sigma": 75, "largest_strain_of_either_grain_in_the_plane_percent": 0.0, "r²SCAN_lattice_constants_A": [2.864, 2.864, 2.864]}, "doubts": ["The added resistance includes any change of the host's own form, which wasn't told apart from the guests' effect.", "Some of these results are doubtful; see the notes after them."], "guests_per_nm2": 3.25, "Al_atoms_beyond_the_formula's_per_nm2": 6.5, "segregation_energy_eV": {"r²SCAN": -1.39, "PBEsol": -1.37, "RPBE": -1.27}, "resistance": {"r²SCAN": {"specific_resistance_fOhm_m2": 0.776, "conductance_per_fOhm_m2": 0.5724, "perfect_crystal's_ballistic_conductance_per_fOhm_m2": {"lower grain": 1.03, "upper grain": 1.04}, "percent_of_channels_reflected": {"lower grain": 44.2, "upper grain": 44.7}, "percent_that_must_reflect_for_want_of_a_channel_at_the_same_wavevector_of_this_cell": {"lower grain": 4.0, "upper grain": 4.0}, "change_in_the_resistance_on_every_other_k_point_percent": 0.7}, "PBEsol": {"specific_resistance_fOhm_m2": 0.738, "conductance_per_fOhm_m2": 0.5864, "perfect_crystal's_ballistic_conductance_per_fOhm_m2": {"lower grain": 1.03, "upper grain": 1.04}, "percent_of_channels_reflected": {"lower grain": 43.1, "upper grain": 43.5}, "percent_that_must_reflect_for_want_of_a_channel_at_the_same_wavevector_of_this_cell": {"lower grain": 3.0, "upper grain": 4.0}, "change_in_the_resistance_on_every_other_k_point_percent": 0.6}, "LAK": {"specific_resistance_fOhm_m2": 0.82, "conductance_per_fOhm_m2": 0.5582, "perfect_crystal's_ballistic_conductance_per_fOhm_m2": {"lower grain": 1.02, "upper grain": 1.04}, "percent_of_channels_reflected": {"lower grain": 45.5, "upper grain": 46.1}, "percent_that_must_reflect_for_want_of_a_channel_at_the_same_wavevector_of_this_cell": {"lower grain": 4.0, "upper grain": 5.0}, "change_in_the_resistance_on_every_other_k_point_percent": 0.9}}, "its_range_across_methods_as_percent_of_their_mean": 10.6, "resistivity_that_one_such_boundary_across_a_line_every_10_nm_would_add_uOhm_cm": {"r²SCAN": 7.76, "PBEsol": 7.38, "LAK": 8.2}, "the_clean_boundary": {"r²SCAN_energy_J_m2": 1.31, "specific_resistance_fOhm_m2": {"r²SCAN": 0.72, "PBEsol": 0.686, "LAK": 0.775}}, "added_resistance": {"fOhm_m2": {"r²SCAN": 0.057, "PBEsol": 0.052, "LAK": 0.045}, "as_percent_of_the_clean": {"r²SCAN": 7.9, "PBEsol": 7.6, "LAK": 5.9}, "agreement": "Every method has the resistance rise.", "fOhm_m2_on_every_other_k_point": {"r²SCAN": 0.059, "PBEsol": 0.054, "LAK": 0.047}}, "the_boundary": {"about": "In r²SCAN, against the perfect crystal with as many atoms, so that the excess volume and the changes in pairs include the change of composition. An atom is disturbed if its dozen or so nearest neighbours lie, as a root mean square, over 0.25 Å from their places on either side, where one of the wrong element counts as missing. A guest's neighbours reach to 1.25 times its shortest bond to another element, allowing for the atoms' sizes.", "the_guest_in_the_bulk": {"sort": "in an atom's place", "neighbours_A": [["Al", 2.6], ["Al", 2.6], ["Al", 2.6], ["Al", 2.6], ["Al", 2.6], ["Al", 2.6], ["Al", 2.6], ["Al", 2.6], ["Ni", 2.8], ["Ni", 2.8], ["Ni", 2.8], ["Ni", 2.8], ["Ni", 2.8], ["Ni", 2.8]], "Voronoi_volume_A3": 12.7}, "with_the_guests": {"repeat's_area_A2": 123.0, "excess_volume_A3_per_A2": 0.6, "disturbed_atoms_per_nm2": 54.5, "thickness_of_their_layer_A": 9.1, "change_in_pairs_within_2.67_A_per_nm2": {"Al–Al": 12.2, "Al–Ni": -41.5, "Ni–Ni": 7.3}, "shortest_distances_A": {"Al–Al": {"here": 2.51, "in_the_bulk": 2.86}, "Al–Ni": {"here": 2.28, "in_the_bulk": 2.48}, "Ni–Ni": {"here": 2.47, "in_the_bulk": 2.86}}, "roomiest_hole's_distance_to_its_atoms_A": {"here": 2.25, "in_the_bulk": 1.6}}, "clean": {"repeat's_area_A2": 123.0, "excess_volume_A3_per_A2": 0.28, "disturbed_atoms_per_nm2": 44.7, "thickness_of_their_layer_A": 6.8, "change_in_pairs_within_2.67_A_per_nm2": {"Al–Al": 7.3, "Al–Ni": -33.3, "Ni–Ni": 17.1}, "shortest_distances_A": {"Al–Al": {"here": 2.61, "in_the_bulk": 2.86}, "Al–Ni": {"here": 2.27, "in_the_bulk": 2.48}, "Ni–Ni": {"here": 2.38, "in_the_bulk": 2.86}}, "roomiest_hole's_distance_to_its_atoms_A": {"here": 2.07, "in_the_bulk": 1.6}}}, "structure": {"repeat_in_the_plane_A": [[8.5913, 0.0, 0.0], [-2.8638, 14.3188, 0.0]], "lower_crystal": {"fills_the_heights_below_A": -0.143, "vectors_A": [[-2.8638, 0.0, 0.0], [0.0, -14.3188, 0.0], [0.0, -4.0093, 0.5728]], "atoms_A": [["Ni", 4.296, 12.314, 0.286], ["Al", 2.864, 14.319, 0.0]]}, "atoms_between_A": [["Al", 2.879, 0.001, -0.003], ["Al", 0.0, 0.0, 0.0], ["Al", 5.712, -0.001, 0.003], ["Ni", 1.438, 12.303, 0.208], ["Ni", 4.294, 12.312, 0.216], ["Ni", -1.425, 12.329, 0.23], ["Al", 0.007, 10.308, 0.549], ["Al", 5.719, 10.308, 0.553], ["Al", 2.873, 10.303, 0.556], ["Ni", 1.426, 8.298, 0.88], ["Ni", -1.441, 8.301, 0.886], ["Ni", 4.301, 8.29, 0.886], ["Al", 2.856, 6.298, 1.126], ["Al", -0.019, 6.295, 1.135], ["Al", 5.729, 6.297, 1.138], ["Ni", 4.272, 4.308, 1.414], ["Ni", 7.177, 4.285, 1.43], ["Ni", 1.414, 4.298, 1.481], ["Al", 2.873, 2.297, 1.765], ["Al", -0.009, 2.289, 1.769], ["Al", 5.734, 2.299, 1.772], ["Ni", 7.155, 0.29, 2.025], ["Ni", 1.455, 0.282, 2.026], ["Ni", 4.306, 0.302, 2.062], ["Al", 2.863, 12.596, 2.219], ["Al", 0.031, 12.593, 2.224], ["Al", 5.739, 12.6, 2.225], ["Ni", -1.41, 10.59, 2.522], ["Ni", 4.276, 10.599, 2.554], ["Ni", 1.435, 10.575, 2.586], ["Al", -0.029, 8.599, 2.865], ["Al", 2.865, 8.599, 2.868], ["Al", 5.712, 8.594, 2.891], ["Ni", 1.407, 6.622, 3.094], ["Ni", 4.268, 6.562, 3.139], ["Ni", 7.134, 6.595, 3.174], ["Al", 5.717, 4.576, 3.363], ["Al", 2.797, 4.594, 3.467], ["Al", 0.012, 4.591, 3.495], ["Ni", 1.445, 2.547, 3.742], ["Ni", 4.3, 2.594, 3.792], ["Ni", 7.172, 2.597, 3.837], ["Al", 0.047, 0.584, 4.024], ["Al", 5.738, 0.611, 4.061], ["Al", 2.897, 0.586, 4.087], ["Ni", 4.297, 12.914, 4.18], ["Ni", -1.356, 12.867, 4.187], ["Ni", 1.465, 12.918, 4.211], ["Al", 5.732, 10.886, 4.457], ["Al", 0.071, 10.879, 4.582], ["Al", 2.839, 10.892, 4.587], ["Ni", 1.379, 8.846, 4.863], ["Ni", 4.242, 8.949, 4.933], ["Ni", -1.415, 8.912, 4.936], ["Al", 2.827, 6.933, 5.104], ["Al", -0.057, 6.885, 5.12], ["Al", 5.656, 6.953, 5.179], ["Ni", 4.303, 4.876, 5.292], ["Ni", 7.01, 4.902, 5.351], ["Al", 2.909, 2.891, 5.767], ["Al", 0.013, 2.865, 5.802], ["Al", 5.724, 2.848, 5.873], ["Ni", 7.231, 0.812, 6.04], ["Al", 5.814, 13.197, 6.114], ["Ni", 1.521, 0.958, 6.128], ["Al", 2.948, 13.098, 6.172], ["Al", 0.021, 13.107, 6.235], ["Ni", 4.376, 0.773, 6.278], ["Ni", -1.467, 11.109, 6.344], ["Ni", 4.418, 11.196, 6.444], ["Al", 2.731, 9.22, 6.903], ["Al", 5.653, 9.234, 6.929], ["Al", 2.607, 5.253, 7.029], ["Ni", 1.28, 7.236, 7.068], ["Al", -0.066, 5.174, 7.123], ["Al", -0.15, 9.221, 7.19], ["Ni", 4.167, 7.317, 7.205], ["Ni", 7.011, 7.151, 7.243], ["Al", 5.485, 5.169, 7.301], ["Ni", 1.507, 3.124, 7.755], ["Ni", 0.544, 11.447, 8.032], ["Ni", 4.445, 13.196, 8.137], ["Al", 6.178, 1.259, 8.144], ["Al", 0.404, 0.723, 8.3], ["Al", -1.701, 12.254, 8.303], ["Al", 1.606, 13.581, 8.355], ["Al", 2.963, 11.327, 8.369], ["Al", 3.54, 1.823, 8.393], ["Al", -0.629, 3.165, 8.932], ["Ni", 5.542, 3.536, 9.053], ["Ni", 0.947, 5.168, 9.204], ["Al", 2.401, 7.137, 9.234], ["Al", 3.231, 4.278, 9.255], ["Al", 7.062, 5.683, 9.332], ["Ni", -0.053, 7.674, 9.355], ["Ni", 3.786, 9.182, 9.365], ["Ni", 4.678, 6.226, 9.365], ["Al", 6.11, 8.27, 9.421], ["Al", 1.262, 9.732, 9.639], ["Ni", -1.129, 10.338, 9.765], ["Al", 5.074, 11.185, 9.935], ["Al", 0.239, 12.42, 10.225], ["Ni", -2.303, 13.3, 10.274], ["Al", 3.921, 13.788, 10.353], ["Ni", 4.47, 0.263, 10.458], ["Al", 2.135, 0.788, 10.574], ["Ni", -0.205, 1.478, 10.723], ["Al", 6.042, 2.115, 10.852], ["Ni", 3.678, 2.695, 10.913], ["Al", 1.274, 3.456, 10.937], ["Ni", 7.494, 4.08, 11.125], ["Al", 5.101, 4.743, 11.195], ["Ni", 2.704, 5.503, 11.226], ["Al", 0.332, 6.147, 11.31], ["Ni", 6.511, 6.772, 11.39], ["Al", 4.144, 7.498, 11.392], ["Ni", 1.756, 8.175, 11.464], ["Al", -0.643, 8.765, 11.572], ["Ni", 5.579, 9.476, 11.587], ["Al", 3.164, 10.192, 11.689], ["Ni", 0.739, 10.771, 11.951], ["Al", -1.645, 11.484, 11.987], ["Ni", 4.583, 12.202, 12.154], ["Al", 2.155, 12.807, 12.204], ["Ni", -0.238, 13.462, 12.361], ["Al", -2.597, 14.19, 12.514], ["Ni", 6.46, 0.483, 12.56], ["Al", 4.078, 1.145, 12.722], ["Ni", 1.724, 1.872, 12.752], ["Al", 7.923, 2.504, 12.914], ["Ni", 5.522, 3.154, 13.014], ["Al", 3.148, 3.862, 13.041], ["Ni", 0.769, 4.525, 13.135], ["Al", 6.966, 5.174, 13.246], ["Ni", 4.56, 5.87, 13.302], ["Al", 2.197, 6.541, 13.374], ["Ni", -0.2, 7.181, 13.457], ["Al", 6.011, 7.86, 13.522], ["Ni", 3.628, 8.546, 13.575], ["Al", 1.258, 9.167, 13.719], ["Ni", -1.122, 9.838, 13.779], ["Al", 5.074, 10.51, 13.87], ["Ni", 2.692, 11.173, 13.972], ["Al", 0.292, 11.852, 14.14], ["Ni", -2.103, 12.522, 14.219], ["Al", 4.095, 13.2, 14.357], ["Ni", 1.727, 13.85, 14.456], ["Al", 2.179, 0.235, 14.567], ["Ni", 8.368, 0.907, 14.705], ["Al", 5.986, 1.549, 14.791], ["Ni", 3.595, 2.257, 14.858], ["Al", 1.218, 2.901, 14.978], ["Ni", 7.403, 3.551, 15.091], ["Al", 5.04, 4.242, 15.154], ["Ni", 2.663, 4.913, 15.218], ["Al", 0.277, 5.545, 15.32], ["Ni", 6.486, 6.23, 15.393]], "upper_crystal": {"fills_the_heights_above_A": 15.441, "vectors_A": [[-8.5913, 0.0, 0.0], [2.8638, -14.3188, 0.0], [3.8184, 1.3364, 0.1909]], "atoms_A": [["Ni", -2.106, 6.23, 15.393], ["Al", -4.492, 6.898, 15.489]]}}, "notes_on_the_results": {"doubts": ["In PBEsol: a crystal's potential in the slab strays from its bulk's by over 0.15 eV somewhere, so the slab may be too short.", "Of the clean boundary. In r²SCAN, PBEsol and LAK: a crystal's potential in the slab strays from its bulk's by over 0.15 eV somewhere, so the slab may be too short."]}, "run_times": ["search for the boundary's low forms, on the learned potentials NEP89, PET-MAD-XS and PET-MAD, 5 runs: 7,908 to 8,047 s each on 32 vCPUs (AMD EPYC, Intel Xeon).", "anneals by molecular dynamics, and relaxations with a learned potential, and not DFT, 3 runs (302 to 314 atoms): 604 to 632 s each on one shared H100.", "r²SCAN relaxation of a form of the boundary, in our DFT code, 24 runs (302 to 314 atoms): 11 to 22 s each on one H200.", "r²SCAN relaxation of the guest in the perfect crystal, in our DFT code (144 atoms): 10 s on one H100.", "r²SCAN single point of the perfect supercell, in our DFT code, 2 runs (144 atoms): 7 to 46 s each on one H200.", "r²SCAN single point of the guest in the perfect crystal, in our DFT code (144 atoms): 77 s on one H200.", "PBEsol relaxation of the bulk, in our DFT code (2 atoms): 6 s on 16 vCPUs (AMD EPYC).", "PBEsol single point of the guest in the perfect crystal, in our DFT code (144 atoms): 50 s on one H200.", "PBEsol single point of the perfect supercell, in our DFT code (144 atoms): 32 s on one H200.", "RPBE relaxation of the bulk, in our DFT code (2 atoms): 6 s on 16 vCPUs (AMD EPYC).", "RPBE single point of the guest in the perfect crystal, in our DFT code (144 atoms): 59 s on one H200.", "RPBE single point of the perfect supercell, in our DFT code (144 atoms): 28 s on one H100.", "r²SCAN single point of the bicrystal with its guests, in our DFT code (310 atoms): 63 s on one H200.", "r²SCAN single points of the grains' perfect crystals, in our DFT code (2 atoms): 12 s on one H200.", "PBEsol single point of the bicrystal with its guests, in our DFT code (310 atoms): 40 s on one H200.", "PBEsol single points of the grains' perfect crystals, in our DFT code (2 atoms): 15 s on one H100.", "RPBE single point of the bicrystal with its guests, in our DFT code (310 atoms): 28 s on one H200.", "RPBE single points of the grains' perfect crystals, in our DFT code (2 atoms): 15 s on one H200.", "r²SCAN single point of the bicrystal, in our DFT code (310 atoms): 66 s on one H200.", "PBEsol single point of the bicrystal, in our DFT code (310 atoms): 28 s on one H200.", "RPBE single point of the bicrystal, in our DFT code (310 atoms): 32 s on one H200.", "r²SCAN transmission in our DFT code, 2 runs (470 atoms): 300 to 302 s each on one H200.", "PBEsol transmission in our DFT code, 2 runs (470 atoms): 231 to 233 s each on one H200.", "LAK transmission in our DFT code, 2 runs (470 atoms): 361 to 385 s each on one H200."]}